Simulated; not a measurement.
{"formula": "BiAuCl6", "space_group": "P-1", "property": "band gap", "method": {"name": "HSE06, without phonons or spin–orbit coupling, but for the values that name the coupling", "program": "dft", "known_error": "In our tests on 150 semiconductors to which it gave 1 to 4 eV, HSE06 missed the measured gap by 0.3 eV on average, and was up to about 1 eV too narrow in ionic ones."}, "notes": ["HSE06's band edges were sought on its k-mesh, at points where the ground state's bands lie at or near their edges, and where its own levels pointed to a narrower gap. So a place that symmetry doesn't fix is usually taken from those bands, and is only rough.", "The change that spin–orbit coupling makes to the gap is from HSE06 made self-consistent with it.", "Coordinates of k are in the reciprocal axes of the conventional cell."], "values": {"band_gap_eV": 2.74, "gap_type": "indirect", "valence_top_at": "zone-boundary point k = (0.5, 0, 0)", "conduction_bottom_at": "zone-boundary point k = (0.5, −0.5, 0.5)", "least_direct_gap_eV": 2.77, "least_direct_gap_at": "near k = (−0.51, 0.4, 0.23)", "band_gap_with_spin_orbit_eV": 2.73, "gap_type_with_spin_orbit": "indirect, but nearly direct", "least_direct_gap_with_spin_orbit_eV": 2.75}, "structure": {"cell": {"a": 6.869, "b": 10.105, "c": 13.688, "alpha": 105.51, "beta": 94.56, "gamma": 109.81}, "sites": [["Bi", "2i", 0.0259, 0.6866, 0.1297], ["Bi", "2i", 0.4069, 0.0737, 0.3791], ["Au", "1a", 0, 0, 0], ["Au", "1h", 0.5, 0.5, 0.5], ["Au", "2i", 0.2987, 0.6358, 0.7672], ["Cl", "2i", 0.0114, 0.942, 0.2754], ["Cl", "2i", 0.0472, 0.4661, 0.2176], ["Cl", "2i", 0.2249, 0.2857, 0.4896], ["Cl", "2i", 0.2427, 0.9522, 0.5146], ["Cl", "2i", 0.246, 0.9024, 0.0342], ["Cl", "2i", 0.2575, 0.1995, 0.9767], ["Cl", "2i", 0.2503, 0.8445, 0.7537], ["Cl", "2i", 0.2688, 0.5657, 0.0206], ["Cl", "2i", 0.2714, 0.6209, 0.4983], ["Cl", "2i", 0.342, 0.4218, 0.7739], ["Cl", "2i", 0.3564, 0.2619, 0.2473], ["Cl", "2i", 0.4086, 0.8145, 0.261]], "relaxed_in": "r²SCAN+rVV10", "starting_structure": "a measured one from the Crystallography Open Database"}, "ground_state": {"method": "r²SCAN+rVV10", "program": "dft", "energy_above_hull_meV_per_atom": 0, "band_gap_eV": 1.87, "band_gap_with_spin_orbit_eV": 1.83, "magnetic_order": "none"}, "run_times": {"this_property": ["HSE06 single point with band energies, 2 runs (32 atoms): 35 s (6 k-points, bands at 3 k-points) and 40 s (8 k-points, bands at 6 k-points) on 32 vCPUs (AMD EPYC).", "HSE06+SOC single point with band energies (32 atoms, 6 k-points, bands at 3 k-points): 3.2 min on 32 vCPUs (AMD EPYC).", "Together these used 2.4 vCPU-hours."]}}